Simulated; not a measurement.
{"formula": "Sc6Cu16Al7", "space_group": "Fm-3m", "property": "electric field gradients and quadrupole couplings", "method": {"name": "r²SCAN", "program": "dft", "known_error": "In our tests on 74 crystals, none a known magnet or with a U, 83 quadrupole couplings lay typically 10% from the measured ones, but small ones can be far off, and in four salts with nearly degenerate d orbitals Fe's Mössbauer splittings were mostly 1.6 to 3 times too large."}, "notes": ["The gradients are those of the magnetic state, whose order, uneven filling of the orbitals or slight distortion can give a site a gradient or an asymmetry that the structure's symmetry forbids. An NQR line leaves out the hyperfine field of that order, which would split it."], "caution": "Some of these results are doubtful; see the notes after them.", "values": {"sites": null}, "structure": {"cell": {"a": 11.899}, "sites": [["Sc", "24e", 0.288, 0, 0], ["Cu", "32f", 0.1205, 0.1205, 0.1205], ["Cu", "32f", 0.3286, 0.3286, 0.3286], ["Al", "4a", 0, 0, 0], ["Al", "24d", 0, 0.25, 0.25]], "relaxed_in": "r²SCAN", "starting_structure": "a guess, made by putting other elements into another crystal's structure, and relaxing or resizing it with learned potentials"}, "ground_state": {"method": "r²SCAN", "program": "dft", "energy_above_hull_meV_per_atom": 0, "magnetic_order": "ferromagnetic", "kind_of_order_is_decided_in_this_method": false}, "notes_on_the_results": {"notes": ["The gradients are for atoms at rest. Vzz is the tensor's principal value of largest size, in 10²¹ V/m², and η its asymmetry. C_Q is the size of eQVzz/h, for ⁶³Cu, which has spin 3/2 and Q = −220 mb (Stone, IAEA, INDC(NDS)-0833, 2021). A site's number counts its element's sites in the structure's order. None is given as a value, since a gradient at Cu didn't settle.", "At Cu1, Vzz = −1.16 along ⟨111⟩ (towards a neighbouring Al) and η = 0, so ⁶³Cu has C_Q = 6.17 MHz and its NQR line at 3.09 MHz.", "The gradient at Cu2 didn't settle, since its Vzz of about −0.25 changes by 0.10 on a coarser mesh of k-points.", "Vzz at other sites: Sc +3.16, Al1 0 by symmetry, Al2 −0.75.", "At another element's site that isn't called unsure, a coarser mesh of k-points may change the gradient by up to a quarter, or by 0.04 × 10²¹ V/m² where it is small.", "The remaining notes are on the crystal's structure and ground state.", "The magnetic order is undecided, since a rougher run with opposed spins, which are slight within the atomic spheres, ended near or below parallel spins and wasn't followed up. DFT often gives a metal weak moments that the real one lacks, so this one's may not be real."]}, "run_times": {"this_property": ["r²SCAN single point with electric field gradients, 2 runs (29 atoms, spin-polarised): 22 s (5×5×5 k-mesh) and 27 s (6×6×6 k-mesh) on 16 vCPUs.", "r²SCAN single point (29 atoms, 6×6×6 k-mesh, spin-polarised): 72 s on 16 vCPUs (Intel Xeon).", "Together these used 32 vCPU-minutes."]}}